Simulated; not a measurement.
{"formula": "AlN", "space_group": "P6_3mc", "property": "lattice thermal conductivity", "of": {"temperature_K": 300}, "method": {"name": "the phonons' Boltzmann equation with three-phonon, four-phonon and isotope scattering, and wave-like tunnelling between branches, on forces from r²SCAN", "program": "The DFT code, phono3py 4.13 and FourPhonon 1.3, with our own scripts for the force constants", "known_error": "In our test of r²SCAN near 300 K on 44 crystals that are bonded in three dimensions, it lay typically 13% above single crystals' measured values and 50% above polycrystals', and one in ten was off by a factor of 2."}, "notes": ["The conductivity is a mean over directions, for the perfect lattice as it is at 0 K, whether or not that survives to this temperature.", "The force constants were fitted to the forces in 108 randomly displaced supercells, with Born charges found by perturbation theory with r²SCAN.", "The strongest bonds set the cubic forces' share, which says little of a loosely held atom.", "The carriers' medians are weighted by the heat that each mode carries, and that of the free path needn't be the product of the other two. These medians follow whichever modes still carry the heat, so more scattering can raise them.", "Branches are counted from the lowest at each wavevector.", "The phonons' mesh has 3,971 wavevectors, and a listed mode's share of the heat is that of all its equivalent wavevectors together. The modes nearest Γ also stand for the longer waves that the mesh misses, so their shares, and those of the lowest frequencies, depend on the mesh.", "The grains' walls are taken to scatter every phonon.", "Wavevectors q are in the reciprocal axes of the conventional cell.", "The remaining notes are on the crystal's structure and ground state.", "The gap in r²SCAN is typically 20 to 30% too narrow, by our tests."], "caution": "The crystal's structure or ground state is in some doubt; see the notes after the results.", "structure": {"cell": {"a": 3.107, "c": 4.978}, "sites": [["Al", "2b", "1/3", "2/3", 0], ["N", "2b", "1/3", "2/3", 0.3816]], "relaxed_in": "r²SCAN", "starting_structure": "a measured one from the Crystallography Open Database"}, "values": {"conductivity_W_per_m_K": 340, "conductivity_by_axis_W_per_m_K": {"a": 350, "b": 350, "c": 310}, "isotopically_pure_conductivity_W_per_m_K": 340, "conductivity_in_100_nm_grains_W_per_m_K": 100, "lattice_thermal_diffusivity_mm2_per_s": 140, "isochoric_heat_capacity_MJ_per_m3_K": 2.39, "heat_carriers": {"median_free_path_nm": 270, "median_speed_km_per_s": 6.1, "median_lifetime_ps": 38, "percent_of_heat_capacity_that_carries_half_the_heat": 3.3}, "frequency_below_which_heat_is_carried_cm-1": {"50%": 184, "90%": 371}, "percent_of_heat_by_frequency_cm-1": {"0 to 50": 5, "50 to 100": 23, "100 to 150": 14, "150 to 200": 12, "200 to 250": 13, "250 to 300": 13, "300 to 350": 8, "350 to 400": 5, "400 to 450": 3, "over 450": 5}, "percent_of_heat_by_branch": {"1": 27, "2": 28, "3": 26, "4": 8, "5": 8, "6": 2, "7 to 12": 1}, "modes_that_carry_the_most_heat": [{"branch": 3, "at": "q = (1/19, 0, 0)", "equivalent_wavevectors": 6, "frequency_cm-1": 72, "speed_km_per_s": 11, "lifetime_ps": 650, "percent_of_heat": 6.3}, {"branch": 3, "at": "q = (1/19, 0, 1/11)", "equivalent_wavevectors": 12, "frequency_cm-1": 94, "speed_km_per_s": 11, "lifetime_ps": 240, "percent_of_heat": 3.7}, {"branch": 2, "at": "q = (1/19, 0, 0)", "equivalent_wavevectors": 6, "frequency_cm-1": 42, "speed_km_per_s": 6.3, "lifetime_ps": 680, "percent_of_heat": 2.2}, {"branch": 1, "at": "q = (1/19, 0, 1/11)", "equivalent_wavevectors": 12, "frequency_cm-1": 56, "speed_km_per_s": 6.3, "lifetime_ps": 390, "percent_of_heat": 2.1}, {"branch": 1, "at": "q = (1/19, 0, 0)", "equivalent_wavevectors": 6, "frequency_cm-1": 40, "speed_km_per_s": 6.2, "lifetime_ps": 560, "percent_of_heat": 1.7}, {"branch": 2, "at": "q = (1/19, 0, 1/11)", "equivalent_wavevectors": 12, "frequency_cm-1": 57, "speed_km_per_s": 6.8, "lifetime_ps": 250, "percent_of_heat": 1.6}, {"branch": 1, "at": "q = (1/19, 1/19, 1/11)", "equivalent_wavevectors": 12, "frequency_cm-1": 76, "speed_km_per_s": 6.0, "lifetime_ps": 300, "percent_of_heat": 1.2}, {"branch": 3, "at": "q = (1/19, 1/19, 1/11)", "equivalent_wavevectors": 12, "frequency_cm-1": 139, "speed_km_per_s": 11, "lifetime_ps": 90, "percent_of_heat": 1.1}], "heat_capacity_weighted_anharmonic_linewidth_percent_of_frequency": 0.19, "cubic_forces_at_classical_thermal_displacements_percent_of_harmonic": 13, "four_phonon_percent_of_heat_carrying_phonons_scattering": 2, "tunnelling_percent_of_conductivity": 0}, "measured": ["The measured thermal conductivity of the lattice is 321 W/(m K), along c, at room temperature, by time-domain thermoreflectance, on a thick single-crystal film (Cheng et al., arXiv:1911.01595, 2019).", "Defects scatter too, so a real sample's value tends to lie below a perfect crystal's.", "Measured: thermal conductivity 180 W/(m K) (substrate ceramic).", "Measured: thermal conductivity 260 W/(m K) (wurtzite).", "Measured: thermal conductivity 180 W/(m K) (ceramic, sintered).", "Measured: thermal conductivity 170 W/(m K) (packaging ceramic).", "Measured: thermal conductivity 285 W/(m K) (hexagonal).", "Measured: thermal conductivity 316 W/(m K) (single crystal, 295 K).", "Measured: thermal conductivity 285 W/(m K) (295 K).", "Measured: thermal conductivity 260 W/(m K) (substrate ceramic)."], "ground_state": {"method": "r²SCAN", "program": "dft", "energy_above_hull_meV_per_atom": 0, "magnetic_order": "none"}, "notes_on_the_results": {"notes": ["The conductivity would be 2% higher without four-phonon scattering, and 9% lower in the relaxation-time approximation.", "Our own correction for the longest sound waves, which phono3py's mesh samples poorly, gives 9% of the conductivity.", "A separate calculation of its harmonic spectrum, by frozen waves, found no imaginary mode at its own wavevectors.", "The remaining notes are on the crystal's structure and ground state.", "Only estimates put some other structures of this formula higher, so one may still be lower. They rest partly on a stored DFT result in the DFT code's r²SCAN, and partly on structures that a learned potential relaxed, and DFT didn't."]}, "run_times": {"this_property": ["Drawing of randomly displaced supercells: 1 s on 4 vCPUs (AMD EPYC).", "r²SCAN single point, 112 runs: from 3 s (16 atoms, 18 k-points) to 15 s (32 atoms, 18 k-points) on 4 vCPUs (Intel Xeon), summing to 10 min.", "r²SCAN DFPT permittivity and Born charges with their ground state (4 atoms, 320 k-points, 384-point k-mesh for the field's response in a reduced basis): 17 s on 4 vCPUs (Intel Xeon).", "phono3py and FourPhonon, phonon Boltzmann transport with three-phonon scattering and randomly sampled four-phonon processes, after a fit of force constants to given forces (4 atoms, 3,971 three-phonon q-points): 4.9 min on 16 vCPUs (AMD EPYC).", "Together these used 2.0 vCPU-hours."]}}